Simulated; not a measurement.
{"formula": "Mn5Si", "space_group": "Amm2", "property": "Bader charges", "method": {"name": "r²SCAN, with Bader's analysis of the density", "program": "our DFT code", "known_error": "In our tests on over 100 crystals, our DFT code's and VASP's mean charges of an element differed by 0.01 e in the median, and by about 0.3 e at most, in perchlorates, where our DFT code's match a calculation with all the electrons."}, "notes": ["Sites are numbered by element in the order of the structure's list, and are given only where an element's atoms differ by 0.05 e or more.", "A Bader charge is not an oxidation state: in a salt it's usually smaller, and in an alloy it also counts how the atoms share the space.", "Our own script averages the atoms' charges, and gives any maximum of the density on a bond between two like atoms of a non-metal or metalloid to those atoms.", "Electrons between the atoms, as in an electride, count as an atom's unless the density has a maximum there.", "The remaining notes are on the crystal's structure and ground state.", "r²SCAN can give a metal moments that are too large, or that the real one lacks, and can choose the wrong order.", "r²SCAN's large moments on Mn made several metals' volumes over 5% too large in our tests."], "caution": "The crystal's structure or ground state is in some doubt; see the notes after the results.", "values": {"mean_charges_e": {"Mn": 0.16, "Si": -0.81}, "charges_of_unlike_sites_e": {"Mn1": 0.23, "Mn2": 0.12, "Mn3": 0.15, "Mn4": 0.2, "Mn5": 0.11}, "mean_basin_volumes_Å3": {"Mn": 12.6, "Si": 16.4}}, "structure": {"cell": {"a": 3.826, "b": 3.836, "c": 10.795}, "sites": [["Mn", "2a", 0, 0, 0], ["Mn", "2a", 0, 0, 0.3249], ["Mn", "2a", 0, 0, 0.6593], ["Mn", "2b", 0.5, 0, 0.499], ["Mn", "2b", 0.5, 0, 0.8277], ["Si", "2b", 0.5, 0, 0.1721]], "relaxed_in": "r²SCAN", "starting_structure": "a calculated one from the Alexandria database"}, "ground_state": {"method": "r²SCAN", "program": "our DFT code", "energy_above_hull_meV_per_atom": 44, "magnetic_order": "ferrimagnetic"}, "notes_on_the_results": {"notes": ["The remaining notes are on the crystal's structure and ground state.", "The crystal's relaxation moved far from the starting structure.", "The crystal's relaxation began in space group P-62m with 6 atoms in the primitive cell, and didn't keep that symmetry.", "Against the structure on which the magnetic orders were first compared, the lowest one's relaxation strains the crystal by up to 29.9% and shifts atoms by up to 0.46 Å."]}, "run_times": {"this_property": ["Our DFT code, r²SCAN single point with Bader charges (6 atoms, 1,078 k-points, spin-polarised): 53 s on 16 vCPUs (AMD EPYC)."]}}